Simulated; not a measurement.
{"formula": "CoSb3(PO4)6", "space_group": "P1", "property": "effective masses", "method": {"name": "r²SCAN+U without spin–orbit coupling or phonons, as the bare bands' conductivity masses, averaged over each edge's carriers at 300 K", "program": "The DFT code and BoltzTraP2 26.3.1"}, "notes": ["A carrier's mass is the harmonic mean over directions.", "The distance to the next band is the least at one k-point, among the states within 0.1 eV of the edge.", "A density-of-states mass is that of one band with both spins which would hold as many carriers.", "Spin–orbit coupling on its heavy atoms can change the masses markedly.", "The moments are held in their order, which a real crystal may have lost at 300 K. Another order, even of nearly the same energy, can halve or double a heavy mass.", "Values are capped at 50 mₑ. A heavier mass is only rough, and the interpolation's noise can make it far too light.", "These masses can depend strongly on the U, and with the same U two codes differed by a quarter in one of our tests. Real carriers in such a crystal may hop as small polarons, which are left out.", "Coordinates of k are in the reciprocal axes of the conventional cell.", "The remaining notes are on the crystal's structure and ground state.", "In our tests on oxides, the gap in r²SCAN with a U missed measured ones by 0.5 eV on average, and was about as often too wide as too narrow.", "r²SCAN+U can choose the wrong magnetic order, or give one to a crystal that really has none.", "With a U, an order of the d orbitals can distort a crystal far more than it really does."], "caution": "Some of these results are doubtful; see the notes after them.", "values": {"electron_mass_mₑ": "over 50", "electron_masses_by_direction_mₑ": {"at 10° from [1−1−1]": "over 50", "at 18° from [01−1]": "over 50", "at 14° from a": "over 50"}, "electron_density_of_states_mass_mₑ": 11, "effective_density_of_conduction_states_at_300_K_per_cm3": 9.5e+20, "conduction_bottom_at": "zone-boundary point k = (0.5, 0.5, 0)", "distance_to_the_next_conduction_band_of_its_spin_eV": 0.04, "distance_to_the_conduction_bottom_of_the_other_spin_eV": 1.48, "hole_mass_mₑ": 21, "hole_masses_by_direction_mₑ": {"at 7° from [11−1]": 12, "at 17° from c": 22, "at 11° from [1−10]": "over 50"}, "hole_density_of_states_mass_mₑ": 7.4, "effective_density_of_valence_states_at_300_K_per_cm3": 5.1e+20, "valence_top_at": "zone-boundary point k = (0.5, 0.5, 0)", "distance_to_the_next_valence_band_of_its_spin_eV": 0.05, "distance_to_the_valence_top_of_the_other_spin_eV": 0.1}, "structure": {"cell": {"a": 8.265, "b": 8.278, "c": 8.822, "alpha": 62.26, "beta": 62.41, "gamma": 60.1}, "sites": [["Co", "1a", 0, 0, 0], ["Sb", "1a", 0.2821, 0.2871, 0.1467], ["Sb", "1a", 0.4911, 0.4931, 0.5239], ["Sb", "1a", 0.7901, 0.7913, 0.6279], ["P", "1a", 0.1003, 0.3912, 0.8227], ["P", "1a", 0.1744, 0.8962, 0.3225], ["P", "1a", 0.39, 0.6865, 0.8244], ["P", "1a", 0.6044, 0.1767, 0.3237], ["P", "1a", 0.6834, 0.1034, 0.8255], ["P", "1a", 0.8945, 0.6049, 0.3224], ["O", "1a", 0.014, 0.2609, 0.8416], ["O", "1a", 0.0294, 0.3946, 0.3133], ["O", "1a", 0.1266, 0.3526, 0.0006], ["O", "1a", 0.1456, 0.9428, 0.1495], ["O", "1a", 0.2594, 0.885, 0.8424], ["O", "1a", 0.2615, 0.0317, 0.3073], ["O", "1a", 0.3027, 0.3602, 0.6757], ["O", "1a", 0.3185, 0.6826, 0.3728], ["O", "1a", 0.3521, 0.5205, 0.0003], ["O", "1a", 0.36, 0.6647, 0.6743], ["O", "1a", 0.3951, 0.2624, 0.3115], ["O", "1a", 0.5176, 0.1308, 0.0005], ["O", "1a", 0.6089, 0.6504, 0.7783], ["O", "1a", 0.6135, 0.982, 0.481], ["O", "1a", 0.6231, 0.3218, 0.374], ["O", "1a", 0.6531, 0.9644, 0.7778], ["O", "1a", 0.6638, 0.3028, 0.6756], ["O", "1a", 0.6802, 0.6245, 0.3726], ["O", "1a", 0.7565, 0.1493, 0.1517], ["O", "1a", 0.8808, 0.0187, 0.8486], ["O", "1a", 0.923, 0.6176, 0.4785], ["O", "1a", 0.9442, 0.7533, 0.1486], ["O", "1a", 0.967, 0.6109, 0.7743], ["O", "1a", 0.979, 0.9266, 0.4774]], "relaxed_in": "r²SCAN+U (U = 2.3 eV on Co)", "starting_structure": "a calculated one from the Alexandria database"}, "ground_state": {"method": "r²SCAN+U", "program": "dft", "energy_above_hull_meV_per_atom": 0, "magnetic_order": "ferromagnetic", "kind_of_order_is_decided_in_this_method": false}, "notes_on_the_results": {"notes": ["Electrons, whose edge lies at the zone-boundary point k = (0.5, 0.5, 0): 95 mₑ at 10° from [1−1−1], 200 at 18° from [01−1] and 270 at 14° from a, with a harmonic mean of 160. Their density-of-states mass, that of one band with both spins which would hold as many carriers as all their valleys do, is 11.3 mₑ. At the edge's own wavevector, the next band of its spin lies 0.08 eV higher. Among the states within 0.1 eV of the edge, that vertical distance falls to about 0.04 eV. The other spin's edge lies about 1.48 eV higher.", "Holes, whose edge lies at the zone-boundary point k = (0.5, 0.5, 0): 12.0 mₑ at 7° from [11−1], 21.9 at 17° from c and 68 at 11° from [1−10], with a harmonic mean of 20.9. Their density-of-states mass, that of one band with both spins which would hold as many carriers as all their valleys do, is 7.41 mₑ. At the edge's own wavevector, the next band of its spin lies 0.19 eV lower. Among the states within 0.1 eV of the edge, that vertical distance falls to about 0.05 eV. The other spin's edge lies about 0.10 eV lower.", "The gap of these bands, 2.08 eV, is well under HSE06's, 3.48, but HSE06 can overstate the gaps of such compounds, so either may be the nearer.", "The remaining notes are on the crystal's structure and ground state.", "The crystal's structure is within 0.1 Å of space group R3.", "The crystal's relaxation began in space group R3 with 34 atoms in the primitive cell, and didn't keep that symmetry.", "The magnetic order is undecided, since the lowest states are too close to rank with confidence. The spins lie 8.3 Å or more apart and hardly couple, so they would be paramagnetic at all but the lowest temperatures."], "on_the_method": {"known_error": "We have no test on magnets or on bands as narrow as its electrons' and holes', whose masses depend strongly on the functional and the U, and whose real carriers often hop as small polarons."}}, "run_times": {"this_property": ["r²SCAN+U single point with band energies, 4 runs (34 atoms, 108 k-points, spin-polarised): from 3.0 min (bands at 63 k-points) to 8.6 min (bands at 320 k-points) on 16 vCPUs (Intel Xeon), summing to 23 min.", "BoltzTraP2, band interpolation and Boltzmann transport (34 atoms, 14 bands, 159 irreducible k-points): 4 s on 4 vCPUs (AMD EPYC).", "Together these used 6.1 vCPU-hours."]}}